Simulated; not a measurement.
{"formula": "BaIrZn3", "space_group": "P4/nmm", "property": "Bader charges", "method": {"name": "r²SCAN, with Bader's analysis of the density", "program": "our DFT code", "known_error": "In our tests on over 100 crystals, our DFT code's and VASP's mean charges of an element differed by 0.01 e in the median, and by about 0.3 e at most, in perchlorates, where our DFT code's match a calculation with all the electrons."}, "notes": ["A Bader charge is not an oxidation state: in a salt it's usually smaller, and in an alloy it also counts how the atoms share the space.", "Our own script averages the atoms' charges, and gives any maximum of the density on a bond between two like atoms of a non-metal or metalloid to those atoms.", "Electrons between the atoms, as in an electride, count as an atom's unless the density has a maximum there.", "The values leave out spin–orbit coupling."], "caution": "The crystal's structure or ground state is in some doubt; see the notes after the results.", "structure": {"origin_choice": 2, "cell": {"a": 6.885, "c": 4.869}, "sites": [["Ba", "2a", 0.75, 0.25, 0], ["Ir", "2c", 0.25, 0.25, 0.4856], ["Zn", "2c", 0.25, 0.25, 0.9858], ["Zn", "4e", 0, 0, 0.5]], "relaxed_in": "r²SCAN", "starting_structure": "a calculated one from the Open Quantum Materials Database"}, "values": {"mean_charges_e": {"Ba": 1.32, "Ir": -1.39, "Zn": 0.03}, "mean_basin_volumes_Å3": {"Ba": 27.8, "Ir": 26.7, "Zn": 20.3}}, "ground_state": {"method": "r²SCAN", "program": "our DFT code", "energy_above_hull_meV_per_atom": 0, "magnetic_order": "none"}, "notes_on_the_results": {"notes": ["The remaining notes are on the crystal's structure and ground state.", "The crystal's relaxation moved far from the starting structure."]}, "run_times": {"this_property": ["Our DFT code, r²SCAN single point with Bader charges (10 atoms, 350 k-points): 50 s on 4 vCPUs (Intel Xeon)."]}}